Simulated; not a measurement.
{"formula": "Ag2CuPSe4", "space_group": "I-4", "property": "large polarons", "method": {"name": "r²SCAN, by Fröhlich's model and Feynman's solution of it, from the band masses, the Born charges and the vibrations at Γ", "program": "dft", "known_error": "In our tests on six simple semiconductors and halides, the electrons' coupling lay within 20% of the value that follows from measurements in five (listed by Devreese, arXiv:cond-mat/0004497) and was half of it in CuCl (whose measured phonon we took from memory), and holes, edges of d or f bands and compounds of Pb, Bi or Po weren't tested."}, "notes": ["Spin–orbit coupling is left out. Where an edge is made of the levels of Se, other than s levels, it can change that carrier's mass severalfold, and the other values change with the mass.", "Masses are in electron masses, at the polar phonons' energy from each band edge, and α is the Fröhlich coupling. The model leaves out short-range forces, which can trap a carrier whatever its α.", "Here k is in the reciprocal vectors of the cell that is given.", "The remaining notes are on the crystal's structure and ground state.", "r²SCAN puts Cu's and Ag's filled d levels too high, so such a compound's gap is typically 0.6 to 1.1 eV too narrow, and can close."], "caution": "Some of these results are doubtful; see the notes after them.", "structure": {"cell": {"a": 5.94, "c": 10.575}, "sites": [["Ag", "2a", 0, 0, 0], ["Ag", "2c", 0, 0.5, 0.25], ["Cu", "2b", 0, 0, 0.5], ["P", "2d", 0, 0.5, 0.75], ["Se", "8g", 0.202, 0.2648, 0.6273]], "relaxed_in": "r²SCAN", "starting_structure": "a calculated one from the Alexandria database"}, "values": {"electron_frohlich_coupling": null, "electron_polaron_binding_meV": null, "electron_polaron_mass_m_e": null, "hole_frohlich_coupling": null, "hole_polaron_binding_meV": null, "hole_polaron_mass_m_e": null, "mean_longitudinal_polar_phonon_meV": null}, "ground_state": {"method": "r²SCAN", "program": "dft", "energy_above_hull_meV_per_atom": 13, "magnetic_order": "none"}, "notes_on_the_results": {"notes": ["A vibration at Γ is too near zero to tell whether the crystal would distort. It lies at 12i cm⁻¹, and its kinetic energy is 59% Ag and 33% Se.", "ε∞ is 10.21. What follows is for the undistorted crystal, and leaves out any vibration that stays imaginary with the long wave's own field. By the others, 1/ε∞ − 1/ε₀, as a mean over directions, is 0.0179. The longitudinal polar modes that screen most lie between 10 and 46 meV. One mean stands for them only roughly. Of all this, only ε∞ counts as a value.", "Electrons, at Γ: the conductivity mass is 0.10, and α uses ⟨√m⟩² = 0.10. Summed over the polar modes, α is 0.15, and with a mean phonon of 21 meV the length √(ħ/2mω) is 42.3 Å. The polaron is bound by 3.2 meV, and its mass is 0.10. None of these numbers for the electrons counts as a value, since the crystal may distort.", "Holes, at Γ: the conductivity mass is 0.63, and α uses ⟨√m⟩² = 0.95, over 3 bands. Summed over the polar modes, α is 0.47, and with a mean phonon of 21 meV the length √(ħ/2mω) is 13.7 Å. The polaron is bound by 10 meV, and its mass is 0.69. With the band's anisotropy, the coupling is taken to add to the polaron's mass as α = 0.56 would in a round band. By direction and band, the masses run from about 0.094 to 4.9 or more, so one mass stands for them only roughly. None of these numbers for the holes counts as a value, since the crystal may distort, and since in r²SCAN another valley at a point near k = (0.6, 0.02, 0), or a flat stretch of the band, lies within 0.05 eV of their edge, and the model leaves that out.", "With so narrow a calculated gap, ε∞ and a light band's mass can be far off, and the polarons' values with them."]}, "run_times": {"this_property": ["r²SCAN DFPT Γ-point phonons, permittivity and Born charges with their ground state (8 atoms, 200 k-points, further k-points of its own for the field's response): 97 s on 16 vCPUs (AMD EPYC).", "r²SCAN DFPT Γ-point phonons with their ground state (8 atoms, 800 k-points): 2.3 min on 16 vCPUs (AMD EPYC).", "r²SCAN single point with band energies, 4 runs (8 atoms, 128 k-points): from 16 s (bands at 5 k-points) to 26 s (bands at 49 k-points) on 4 vCPUs (AMD EPYC), summing to 81 s.", "Together these used 68 vCPU-minutes."]}}